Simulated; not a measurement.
{"property": "capture of carriers at a defect's level", "host": "diamond", "formula": "C", "space_group": "Fd-3m", "defect": "Sn on a site of C next to an interstitial C", "symbol": "Sn_C–C_i", "level": "(0/-1)", "method": "Every value is calculated by DFT, and not measured, in our plane-wave PAW DFT code. Each is under its method's name: the screened hybrid HSE06; DD-r²SCAN, which is r²SCAN with a share of 1/ε∞ = 0.173 of unscreened exact exchange; the middle-range hybrid HISS; or plain r²SCAN, whose gap is too narrow. The cell has 216 sites, on r²SCAN's lattice, with a shifted 2×2×2 k-mesh and smooth cutoffs centred on 390 eV (HSE06, DD-r²SCAN, HISS and r²SCAN). Each charge's start came from a search of many sites, shapes and spins in r²SCAN and HSE06, on an earlier build, or from further HSE06 relaxations that bettered it. HSE06 relaxed those starts. To find two states that a downhill path joins, one charge's structure is then given the other charge and relaxed. Each method relaxed both states at those spins, and followed each along the line through the minima, with closed shells kept unpolarised. Lower electronic states were searched for at both minima's structures, and not at the other points. The points take a looser SCF tolerance than the default, which moved a test's energy by under 0.2 meV. Where the carrier leaves its orbital on the defect, the difference of the two curves is extended as a straight line. Levels have Kumagai and Oba's correction (Phys. Rev. B 89, 195205), and count from that method's own band edges. Cross-sections follow Alkauskas, Yan and Van de Walle (Phys. Rev. B 90, 075202), on each method's anharmonic curves. All take HSE06's electron–phonon coupling with the bands within 26 meV of the edge, uncorrected for the cell's charge, and a point charge's Sommerfeld factor at HSE06's harmonic mean mass. That analysis is by our own code. There is no spin–orbit coupling, dispersion term, vibrational entropy or narrowing of the gap by vibrations.", "lab_check": {"result": "This kind missed most of the marks that were set before it was compared with measurements. Only its levels passed. The figures are HSE06's, mostly for Si, Ge and GaN, and no gate oxide or silicon nitride was checked.", "levels": "Passed in HSE06 and DD-r²SCAN, and missed in the other two. 55 of 57 were found, and missed by 0.13 eV on average (10% of the gap), and by up to 0.67. DD-r²SCAN's missed by 0.13, HISS's by 0.18 and r²SCAN's by 0.28. Differences within a host missed by 0.14 eV, which is 90% of their mean size, though those over 0.2 eV had the right sign in 93% of pairs. The only three in oxides (Ga₂O₃ and ZnO) were all about 0.4 eV too shallow (34 to 71% of their depth). HSE06's gaps of GaN and AlN are 8% too narrow, and the other hybrids' 5 to 16% too wide. Oxides' gaps may be further off.", "relaxation_energies": "Missed. 20 were too large by 0.17 eV on average (53% of the measured mean), as an offset and not a factor, and the other hybrids' were larger still. In GaN about 0.07 eV of that comes from how the measured ones are defined. Changes within a host were good to 28%, and those over 0.1 eV had the right sign in 96% of pairs. Ten phonon energies were 37% too low, largely as they leave out the ions beyond the cell.", "light": "Missed. All 16 energies were too low, by 0.45 eV on average (17%; DD-r²SCAN's missed by 12% and HISS's by 11%) and by up to 1.3 in ZnO, though changes over 0.2 eV within a host all had the right sign. Ten widths in GaN were within 11% on average, but their order was unreliable.", "cross_sections": "Missed badly. 30 of 44 got a value. The 16 that release under three times their relaxation energy were off by a median factor of 10, and by up to 10⁵. The other 14 were off by a median factor of about 6,000, and by up to 10¹⁰ or more, nearly all too low, as were all 7 at attractive centres.", "barriers": "Missed. The cross-sections' own had a value for only 11, which missed by 0.02 eV on average, or as much as their size. Of the 16 classical barriers on the curves, 8 were under 0.1 eV, and the rest were 0.12 to 2.3 eV. So a high barrier or a small cross-section here doesn't show that the real capture is slow."}, "known_error": "A random sample, of 69 levels of 25 defects, was repeated in HSE06 in a cell about twice as large, at one k-point. In gaps over 2 eV the levels moved by 0.3% of the gap on average, the relaxation energies by 1.5% of their mean and the barriers by 5% of theirs. In narrower gaps those were 1.3%, 7% and 27%, the last mostly in a few cases. Cross-sections typically moved under twofold, but at worst by over 10⁵ (in Ge). By the later, fuller set of those repeats, about one in nine distances between the minima, and one in seven Huang–Rhys factors, moved by 10% or more. Searching 26 crossings in all coordinates changed their barriers by about 20% of their mean, and lowered 5 by over 0.1 eV. In a small cell, VASP's HSE06 repeated 172 sums of the two relaxation energies to 0.3% of their mean in the wider gaps, and to 0.5% in the narrower. In one more it ended in another electronic state, and was 55% higher. A barrier that rests on an extended curve is rough. Searching 61 defects again, with three times the random moves, found a lower state at 7 of their 183 stable charges (4%).", "definitions": "Q is the mass-weighted distance along the straight line from the higher charge's minimum (x = 0) to the lower's (x = 1). A charge's relaxation energy is its energy at the other's structure above its own minimum. Its phonon energy is from the cell's curvature along Q about that minimum, and its Huang–Rhys factor counts the phonons in its relaxation. A barrier on the curves is the least classical energy at which the two states meet, with the carrier at its band's edge. Tunnelling or a crossing off the line can make a real activation energy far lower, and a repulsive centre's field adds to it. Marcus's is (released − λ)²/4λ, for the mean relaxation energy λ, where the two are within twofold. A capture is inverted if it releases more than the final charge's relaxation energy. Light's energies are vertical ones, between the level and that band's edge. They're given where they lie in the gap and both charges keep the carrier on the defect, and don't show that it glows. A width is at half height, for a Gaussian. It takes one vibration along the line for all those in the cell, and so is narrower than they would give wherever soft and stiff ones both take part. A cross-section is for direct capture by many phonons alone, into one final structure, and is the coefficient over √(3kT/m), with the density-of-states mass. It leaves out capture through excited or hydrogen-like states, other vibrations, Auger capture and light, so a real one can be far larger. The carrier is taken to be in its band, though many oxides trap holes by themselves. A host's atom between the sites, with an empty site beside it, has sometimes just swung aside by about 1 Å, with its bonds whole. A small v is a vacancy.", "notes_with_values_in_HSE06_unless_they_name_another_method": ["Some of these results are doubtful; see the notes after them."], "band_gap_eV": {"HSE06": 5.29, "DD-r²SCAN": 5.59, "HISS": 6.02, "r²SCAN": 4.36}, "level_above_valence_band_eV": {"HSE06": 3.1, "DD-r²SCAN": 3.28, "HISS": 3.52, "r²SCAN": 2.62}, "distance_between_the_minima_u½Å": {"HSE06": 0.94, "DD-r²SCAN": 1.03, "HISS": 1.12, "r²SCAN": 0.89}, "longest_move_of_an_atom_Å": {"HSE06": 0.08, "DD-r²SCAN": 0.08, "HISS": 0.09, "r²SCAN": 0.08}, "states": [{"charge": 0, "net_spin_μB": 0, "structure_in_HSE06": "One Sn lies on a 4-fold site of C, with 5 C at 1.90 to 2.30 Å. One C lies 0.70 Å from a 4-fold site of C, with 3 C at 1.32 to 1.38 Å. Those two atoms are 2.61 Å apart. Of the host's other atoms, these have drawn apart: C–C from 1.54 to 2.34 Å and C–C from 1.54 to 2.17 Å.", "relaxation_energy_eV": {"HSE06": 0.22, "DD-r²SCAN": 0.26, "HISS": 0.29, "r²SCAN": 0.2}, "phonon_energy_meV": {"HSE06": 45, "DD-r²SCAN": 44, "HISS": 44, "r²SCAN": 46}, "Huang_Rhys_factor": {"HSE06": 4.9, "DD-r²SCAN": 5.8, "HISS": 6.7, "r²SCAN": 4.4}}, {"charge": -1, "net_spin_μB": 1, "structure_in_HSE06": "One Sn lies on a 4-fold site of C, with 6 C at 1.91 to 2.49 Å. One C lies 0.69 Å from a 4-fold site of C, with 3 C at 1.32 to 1.39 Å and 1 Sn at 2.49 Å. Those two atoms are 2.49 Å apart. Of the host's other atoms, these have drawn apart: C–C from 1.54 to 2.36 Å and C–C from 1.54 to 2.23 Å.", "relaxation_energy_eV": {"HSE06": 0.28, "DD-r²SCAN": 0.32, "HISS": 0.36, "r²SCAN": 0.26}, "phonon_energy_meV": {"HSE06": 54, "DD-r²SCAN": 54, "HISS": 53, "r²SCAN": 55}, "Huang_Rhys_factor": {"HSE06": 5.2, "DD-r²SCAN": 6.1, "HISS": 6.9, "r²SCAN": 4.8}}], "electron_capture": {"reaction": "Sn_C–C_i(0) + e⁻ → Sn_C–C_i(-1)", "centre": "neutral", "energy_released_eV": {"HSE06": 2.2, "DD-r²SCAN": 2.31, "HISS": 2.5, "r²SCAN": 1.74}, "barrier_rests_on_an_extended_curve_in": "HSE06, DD-r²SCAN and r²SCAN", "barrier_on_the_curves_eV": {"HSE06": "over 2.5", "DD-r²SCAN": "over 2.5", "HISS": "over 2.5"}, "Marcus's_barrier_eV": {"HSE06": "over 2.5", "DD-r²SCAN": "over 2.5", "HISS": "over 2.5", "r²SCAN": 2.46}, "emitted_light_eV": {"HSE06": 1.92, "DD-r²SCAN": 1.98, "HISS": 2.13, "r²SCAN": 1.48}, "its_width_at_0_K_eV": {"HSE06": 0.29, "DD-r²SCAN": 0.3, "HISS": 0.31, "r²SCAN": 0.28}, "absorbed_light_that_frees_the_carrier_eV": {"HSE06": 2.42, "DD-r²SCAN": 2.56, "HISS": 2.79, "r²SCAN": 1.94}, "doubts_on_the_cross_section": "In HSE06 the capture releases over three times its relaxation energy, where one vibration gives far too little, and other routes usually take over.", "direct_multiphonon_cross_section_at_300_K_cm²": {"HSE06": "under 1e-24", "DD-r²SCAN": "under 1e-24", "HISS": "under 1e-24", "r²SCAN": "under 1e-24"}, "in_HSE06": {"coupling_eV_per_u½Å": 0.038, "coupling_taken_at": "Sn_C–C_i(-1)", "Sommerfeld_factor_at_300_K": 1.0}}, "hole_capture": {"reaction": "Sn_C–C_i(-1) + h⁺ → Sn_C–C_i(0)", "centre": "attractive", "energy_released_eV": {"HSE06": 3.1, "DD-r²SCAN": 3.28, "HISS": 3.52, "r²SCAN": 2.62}, "barrier_on_the_curves_eV": {"HSE06": "not found, as the level stops moving", "DD-r²SCAN": "not found, as the level stops moving", "HISS": "not found, as the level stops moving", "r²SCAN": "not found, as the level stops moving"}, "Marcus's_barrier_eV": {"HSE06": "over 2.5", "DD-r²SCAN": "over 2.5", "HISS": "over 2.5", "r²SCAN": "over 2.5"}, "emitted_light_eV": {"HSE06": 2.88, "DD-r²SCAN": 3.02, "HISS": 3.23, "r²SCAN": 2.41}, "its_width_at_0_K_eV": {"HSE06": 0.22, "DD-r²SCAN": 0.23, "HISS": 0.25, "r²SCAN": 0.21}, "absorbed_light_that_frees_the_carrier_eV": {"HSE06": 3.38, "DD-r²SCAN": 3.6, "HISS": 3.88, "r²SCAN": 2.88}, "no_cross_section": "The curves give none."}, "agreement_between_methods": {"the_level_lies": {"in the gap's upper half": "HSE06, DD-r²SCAN, HISS and r²SCAN"}, "the_electron's_capture_is": {"inverted": "HSE06, DD-r²SCAN, HISS and r²SCAN"}, "the_hole's_capture_is": {"inverted": "HSE06, DD-r²SCAN, HISS and r²SCAN"}, "range_of_λ_among_the_hybrids_as_percent_of_its_mean": 26}, "atoms_in_HSE06": {"orbital_that_takes_the_carrier": "By Löwdin's projections at x = 0.5 and one k-point, which can make like atoms differ, it has 47% on C2 (mostly p), 15% on C4 (mostly p) and 7% on C7 (mostly p), and 3% on the half of the atoms that is furthest from the defect.", "bonds_and_near_distances_that_change_most_Å_from_0_to_-1": ["C2–Sn1 2.297 → 2.162", "Sn1–C1 2.609 → 2.490", "C7–Sn1 1.933 → 1.978", "C8–C4 1.454 → 1.430", "C9–C4 1.454 → 1.430", "C9–C10 1.593 → 1.612"], "columns": "atom | place at x = 0, in Å from the defect's middle | move to x = 1, in Å | moments at x = 0 and 1, in μB", "nearest_atoms": ["C1 | -0.89 0.34 -0.89 | 0.04 0.00 0.04 | 0.42 0.47", "Sn1 | 0.89 -0.34 0.89 | -0.05 -0.01 -0.05 | -0.05 0.01", "C2 | -0.68 -0.94 -0.68 | 0.05 0.00 0.05 | -0.32 0.05", "C3 | -1.80 0.78 -1.80 | 0.03 -0.01 0.03 | 0.04 0.05", "C4 | -0.05 1.04 -0.05 | 0.02 0.07 0.02 | -0.07 0.05", "C5 | -0.10 -1.45 2.08 | 0.00 0.00 0.01 | -0.01 0.00", "C6 | 2.08 -1.45 -0.10 | 0.01 0.00 0.00 | -0.01 0.00", "C7 | 2.03 0.72 2.03 | -0.01 -0.02 -0.01 | -0.04 0.00", "C8 | 1.02 1.62 -0.84 | 0.00 0.03 0.01 | 0.02 0.03", "C9 | -0.84 1.62 1.02 | 0.01 0.03 0.00 | 0.02 0.03", "C10 | -1.67 0.56 1.88 | 0.01 0.00 0.00 | 0.00 0.00"]}, "curves_in_HSE06": {"columns": "x | Q in u½Å | the cell's energy in eV above its own minimum, of Sn_C–C_i(0) | of Sn_C–C_i(-1). Brackets mark a point that the curve leaves out, as one charge's electrons are changing their state there or before it, and a dash one that wasn't obtained.", "points": ["-3.50 | -3.31 | 2.603 | (3.698)", "-2.56 | -2.42 | 1.398 | (2.485)", "-1.67 | -1.57 | 0.597 | 1.741", "-0.80 | -0.75 | 0.138 | 0.851", "0.00 | 0.00 | 0.000 | 0.282", "0.25 | 0.24 | 0.014 | 0.162", "0.50 | 0.47 | 0.055 | 0.074", "0.75 | 0.71 | 0.124 | 0.019", "1.00 | 0.94 | 0.222 | 0.000", "1.68 | 1.59 | 0.641 | 0.155", "2.33 | 2.20 | 1.273 | 0.625", "2.95 | 2.79 | 2.153 | 1.427", "3.56 | 3.36 | 3.381 | 2.633"]}, "host_crystal": {"primitive_cell_Å": ["0.0000 1.7799 -1.7799", "-1.7799 -1.7799 0.0000", "0.0000 1.7799 1.7799"], "supercell_matrix": [[-3, 0, 3], [-3, 0, -3], [-3, -6, -3]], "nearest_image_Å": 10.7, "means_over_directions_in_r²SCAN": {"optical_permittivity": 5.78, "static_permittivity": 5.78}, "masses_of_one_band_and_valley_in_HSE06": {"electron": {"density_of_states": 0.48, "harmonic_mean": 0.37}, "hole": {"density_of_states": 0.61, "harmonic_mean": 0.33}}}, "notes_on_the_results": {"notes_with_values_in_HSE06_unless_they_name_another_method": ["In the search for starts Sn_C–C_i(0) had another spin within 0.1 eV, so its spin is undecided.", "In r²SCAN the search's lowest Sn_C–C_i(0) had a net spin of 2 μB, but that method's values here are at HSE06's spin.", "Sn_C–C_i(0) has opposed moments, and may be a broken-symmetry stand-in for its true spin state.", "This Sn_C–C_i(-1) lies 0.22 eV above the lowest that was found at that charge, and so is metastable. The level between the two charges' lowest states is at 2.88 eV from the valence band's edge.", "In HSE06, DD-r²SCAN, HISS and r²SCAN the level stops moving along the line before it reaches the valence band. An excited state, which an extended curve may follow, or other motions could still take it there, so this doesn't show that holes are captured slowly."]}, "run_times": ["HSE06 relaxation and search for lower electronic states in our DFT code, 4 runs (217 atoms): 25 to 47 s each on one H100.", "HSE06 in our DFT code: both charges' relaxations, the points of both curves, and the searches for lower electronic states (217 atoms): 283 s on one H100.", "HSE06 relaxation of the perfect supercell, and band edges in the primitive cell, in our DFT code (216 atoms): 9 s on one H200.", "HSE06 electron–phonon couplings with the band edges in our DFT code (217 atoms): 119 s on one H100.", "DD-r²SCAN in our DFT code: both charges' relaxations, the points of both curves, and the searches for lower electronic states (217 atoms): 263 s on one H100.", "DD-r²SCAN relaxation of the perfect supercell, and band edges in the primitive cell, in our DFT code (216 atoms): 15 s on one H200.", "HISS in our DFT code: both charges' relaxations, the points of both curves, and the searches for lower electronic states (217 atoms): 298 s on one H100.", "HISS relaxation of the perfect supercell, and band edges in the primitive cell, in our DFT code (216 atoms): 27 s on one H200.", "r²SCAN in our DFT code: both charges' relaxations, the points of both curves, and the searches for lower electronic states (217 atoms): 2,109 s on 32 vCPUs (AMD EPYC 9755).", "r²SCAN relaxation of the perfect supercell, and band edges in the primitive cell, in our DFT code (216 atoms): 27 s on 32 vCPUs (Intel Xeon)."]}